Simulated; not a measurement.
{"material": "amorphous SiO₂/largely crystalline HfO₂ with an oxide layer of 75% Y and 25% Lu", "family": "dipole layers between amorphous silica and largely crystalline hafnia", "design": {"dopant": "Y", "codopant": "Lu", "share": 25}, "added_cations_1e14_per_cm2": {"Lu": 1.81, "Y": 5.44}, "method": "Learned potentials made this structure. NEP89 quenched the two films, and PET-MAD relaxed them, and then, with every mass set to 25 u, melted the middle of the stack at 5000 K, held it at 3200 K for 4.5 ps, cooled it to 1400 K in 9 ps and then to 100 K, and relaxed it. r²SCAN at 500 eV (PAW, Γ point, dipole correction) then relaxed it for up to 12 steps, towards 0.12 eV/Å. Atoms tagged 0 stayed where the potentials put them, and those tagged 2 moved as one body. The undoped stacks' and crystalline oxides' values were calculated beforehand in the DFT code, with the same PAW files. A threshold shift is the vacuum step of a blank, which is the same stack with a layer of HfO₂, less this stack's.", "check_against_measurements": "This method missed its check: for six elements, differences between mean shifts were 0.32 V off, where 0.25 was allowed and predicting no change gives 0.44. That supports a large change's direction, and not its size. The other quantities are unchecked. No measured shift was compared for Lu. Measured with Y alone, in other stacks: −0.14 V for 0.1 nm of its oxide, and −0.22 V for 0.7 nm (Zheng et al., IEEE Transactions on Electron Devices, 2022).", "limits": "There is no silicon channel, gate metal or fixed charge, and the layer was put at the interface by hand. The potentials have no explicit long-range electrostatics. PET-MAD's energies favour large dipoles more than r²SCAN's do, so it probably exaggerates differences between layers. The slab's free faces can set its gap. The melt's height is fixed by an assumed volume for each oxide, which the added thickness mostly repeats.", "note": "This is one small glass. Its step scatters from glass to glass by 0.6 to 1.2 V, depending on the layer, so only the mean of many is a prediction. A state's shares are as the DFT code divides it among the atoms, and another division would give other shares.", "zero_of_the_shifts": "The blank only adds HfO₂ to HfO₂, which should shift nothing, yet its vacuum step lies 0.26 ± 0.05 V from that of the stack with no layer, for an unknown cause. So the zero of these shifts is unsure by about that much, and those from the blank were mostly more negative than the measured ones.", "threshold_shift_of_all_cells_V": {"mean": -0.288, "standard_error": 0.077, "cells": 128, "mean_from_the_stack_with_no_layer": -0.024}, "r2SCAN": {"vacuum_step_hafnia_less_silica_eV": -1.7, "slab_gap_eV": 4.356, "highest_filled_state_shares": {"O": 0.95, "Si": 0.02, "Hf": 0.01, "Y": 0.01, "Lu": 0.0}, "lowest_empty_state_shares": {"O": 0.39, "Si": 0.0, "Hf": 0.61, "Y": 0.0, "Lu": 0.0}, "threshold_shift_V": 0.2, "largest_force_left_eV_per_angstrom": 0.172, "dopants": {"Lu": {"effective_coordination_number": 5.22, "oxygen_bond_angstrom": 2.189, "share_of_its_oxygens_on_Si": 0.5, "share_of_its_oxygens_on_Hf": 0.5}, "Y": {"effective_coordination_number": 5.21, "oxygen_bond_angstrom": 2.251, "share_of_its_oxygens_on_Si": 0.45, "share_of_its_oxygens_on_Hf": 0.74}}, "Si_O_Si_bridges": 38, "oxygens_on_one_Si": 20, "O_O_bonds": 0}, "structure_from_the_learned_potentials": {"cell_angstrom": [10.5, 10.5, 29.0], "elements": "O Si O O O O Si O O O Si O O O Si O O Si O Si O Si O O O Si O Si Si O Si Si O O O O Si O O O O O Si O O O O O Si Si Si Si O O O O O O O O Si O O Si Si Si O O Si O Si O O Hf O Hf Hf Hf Hf O Hf O Hf Hf O O Hf O Hf O Hf O Hf O O Hf O O O Hf O Hf O O O O O O O O O O Hf O O O O O O O O O O O Hf Hf Hf O Hf O O Hf O O O O Hf O Hf O Hf O O O Y Y O O O O O O Lu O Y O Y O O Y Lu O O Y", "tags": "01010000100110100100010101110100001000111101111011010101101111101001001111221122122112121211222211111221222112212122211112221221111212111222212111111111111111111111", "positions_angstrom": [[2.121, 7.28, 5.097], [6.445, 9.237, 9.736], [10.264, 1.556, 7.832], [1.708, 3.327, 12.529], [2.691, 8.242, 7.586], [8.355, 8.876, 6.651], [4.831, 10.38, 5.98], [0.05, 10.174, 5.871], [7.589, 3.105, 10.202], [6.27, 8.581, 8.219], [0.687, 0.964, 6.608], [2.438, 8.837, 10.906], [1.088, 2.353, 9.966], [10.127, 7.461, 5.468], [2.258, 7.227, 10.77], [0.096, 8.623, 7.883], [5.405, 4.219, 6.246], [4.687, 5.502, 9.962], [1.073, 3.748, 7.436], [0.381, 2.865, 8.591], [3.674, 9.359, 5.402], [8.812, 4.201, 10.313], [3.021, 3.514, 5.573], [7.272, 8.136, 10.622], [0.8, 4.905, 5.113], [3.416, 4.398, 14.79], [0.854, 2.039, 20.01], [2.14, 10.194, 13.464], [0.868, 6.426, 5.68], [3.959, 4.146, 10.304], [1.425, 3.586, 5.861], [3.498, 0.993, 8.203], [4.831, 1.484, 5.506], [4.603, 10.494, 7.573], [7.036, 0.276, 9.887], [6.742, 6.724, 6.489], [9.913, 8.779, 6.421], [4.023, 2.496, 7.805], [3.394, 0.723, 9.826], [7.494, 9.797, 15.691], [5.718, 2.026, 11.557], [8.301, 5.74, 10.296], [6.857, 8.356, 6.733], [3.646, 6.726, 10.155], [1.632, 6.443, 12.002], [9.71, 3.916, 9.029], [5.85, 5.832, 11.064], [1.055, 6.288, 7.299], [1.507, 2.07, 15.199], [7.264, 6.61, 11.184], [1.317, 7.613, 8.189], [8.2, 5.964, 14.192], [0.813, 2.128, 5.458], [7.816, 7.113, 15.361], [2.126, 0.716, 7.35], [3.402, 0.108, 12.354], [2.391, 0.921, 14.508], [6.137, 9.443, 5.737], [8.309, 1.464, 11.98], [1.113, 7.106, 9.668], [3.602, 9.931, 10.877], [6.465, 1.425, 14.282], [2.563, 3.248, 15.552], [5.452, 5.758, 6.86], [7.156, 1.632, 10.868], [3.242, 7.932, 6.068], [4.287, 6.706, 6.253], [4.999, 9.289, 10.486], [4.372, 2.923, 6.262], [5.309, 5.519, 8.466], [6.617, 0.743, 15.688], [7.609, 6.537, 12.774], [4.46, 9.8, 20.103], [9.663, 3.22, 19.791], [2.617, 3.395, 21.882], [4.367, 4.81, 22.368], [6.271, 3.239, 19.812], [9.594, 8.503, 19.707], [4.366, 10.057, 22.382], [6.121, 5.922, 22.088], [6.085, 8.297, 19.815], [9.616, 3.392, 21.886], [0.866, 4.807, 22.368], [2.43, 3.362, 19.765], [0.758, 4.576, 20.236], [2.616, 0.67, 22.086], [7.899, 5.794, 18.543], [4.366, 8.683, 23.854], [0.848, 6.031, 18.022], [7.863, 3.434, 23.841], [2.738, 7.224, 15.521], [7.948, 2.121, 20.115], [9.618, 2.141, 23.47], [2.616, 8.643, 21.898], [4.363, 3.438, 23.839], [0.868, 10.055, 22.382], [0.742, 9.82, 20.171], [4.54, 8.098, 15.603], [9.294, 7.19, 17.897], [0.714, 5.0, 12.921], [2.282, 4.582, 18.178], [7.869, 4.807, 22.372], [0.866, 6.241, 23.899], [7.918, 9.743, 20.222], [4.367, 0.998, 23.898], [6.114, 3.397, 21.884], [6.114, 8.645, 21.898], [0.741, 7.215, 19.585], [7.98, 4.616, 20.22], [0.867, 0.997, 23.9], [0.87, 3.436, 23.839], [0.824, 1.501, 16.557], [2.617, 7.388, 23.477], [2.938, 1.776, 18.616], [7.872, 6.241, 23.902], [9.616, 0.664, 22.091], [6.119, 0.67, 22.088], [9.758, 9.743, 17.999], [4.366, 3.77, 13.624], [6.149, 9.432, 18.115], [2.264, 5.515, 14.326], [9.618, 5.92, 22.084], [9.615, 8.641, 21.897], [4.367, 6.242, 23.897], [4.34, 0.334, 18.21], [7.865, 10.055, 22.384], [6.117, 2.145, 23.469], [2.515, 9.853, 18.025], [0.96, 0.659, 18.5], [9.6, 4.556, 17.95], [6.417, 4.394, 18.182], [2.618, 2.146, 23.468], [2.753, 7.042, 17.632], [2.616, 5.922, 22.083], [5.746, 1.587, 18.907], [9.615, 1.87, 18.255], [6.263, 8.287, 16.34], [7.867, 0.996, 23.903], [9.618, 7.388, 23.477], [0.867, 8.683, 23.854], [6.119, 7.39, 23.479], [4.354, 4.175, 20.082], [7.862, 8.682, 23.855], [7.852, 7.224, 19.98], [9.331, 2.89, 16.306], [3.462, 2.59, 11.507], [6.329, 6.924, 17.819], [5.165, 0.422, 16.352], [9.691, 4.087, 11.714], [2.213, 8.769, 14.251], [0.76, 0.009, 12.726], [4.131, 5.4, 15.859], [6.388, 3.163, 13.338], [4.527, 7.084, 19.778], [10.472, 1.876, 11.977], [7.573, 1.69, 16.619], [4.399, 5.554, 18.111], [0.138, 2.678, 14.467], [0.767, 7.066, 16.216], [9.604, 8.403, 16.145], [7.815, 0.651, 18.599], [9.819, 5.908, 14.093], [7.675, 4.46, 14.547], [2.668, 8.342, 19.646]]}, "structure_after_r2SCAN": {"cell_angstrom": [10.5, 10.5, 29.0], "elements": "O Si O O O O Si O O O Si O O O Si O O Si O Si O Si O O O Si O Si Si O Si Si O O O O Si O O O O O Si O O O O O Si Si Si Si O O O O O O O O Si O O Si Si Si O O Si O Si O O Hf O Hf Hf Hf Hf O Hf O Hf Hf O O Hf O Hf O Hf O Hf O O Hf O O O Hf O Hf O O O O O O O O O O Hf O O O O O O O O O O O Hf Hf Hf O Hf O O Hf O O O O Hf O Hf O Hf O O O Y Y O O O O O O Lu O Y O Y O O Y Lu O O Y", "tags": "01010000100110100100010101110100001000111101111011010101101111101001001111221122122112121211222211111221222112212122211112221221111212111222212111111111111111111111", "positions_angstrom": [[2.121, 7.28, 5.097], [6.574, 9.279, 9.679], [10.264, 1.556, 7.832], [2.01, 3.322, 12.354], [2.691, 8.242, 7.586], [8.355, 8.876, 6.651], [4.831, 10.38, 5.98], [0.05, 10.174, 5.871], [7.645, 3.285, 10.74], [6.27, 8.581, 8.219], [0.687, 0.964, 6.608], [2.632, 8.773, 10.916], [1.262, 2.335, 9.812], [10.127, 7.461, 5.468], [2.342, 7.179, 10.776], [0.096, 8.623, 7.883], [5.405, 4.219, 6.246], [4.883, 5.473, 10.019], [1.073, 3.748, 7.436], [0.381, 2.865, 8.591], [3.674, 9.359, 5.402], [8.983, 4.25, 10.531], [3.021, 3.514, 5.573], [7.547, 8.267, 10.532], [0.8, 4.905, 5.113], [4.02, 4.601, 14.726], [1.408, 2.297, 19.824], [2.432, 10.382, 13.496], [0.868, 6.426, 5.68], [4.533, 4.009, 10.496], [1.425, 3.586, 5.861], [3.498, 0.993, 8.203], [4.831, 1.484, 5.506], [4.603, 10.494, 7.573], [7.091, 0.343, 9.703], [6.742, 6.724, 6.489], [9.913, 8.779, 6.421], [4.023, 2.496, 7.805], [3.484, 0.677, 9.824], [8.049, 10.004, 15.418], [6.043, 1.744, 11.723], [8.567, 5.806, 10.412], [6.857, 8.356, 6.733], [3.651, 6.498, 10.183], [1.74, 6.471, 12.05], [9.667, 3.779, 9.167], [6.055, 6.082, 10.988], [1.055, 6.288, 7.299], [2.112, 2.417, 15.182], [7.5, 6.771, 11.161], [1.317, 7.613, 8.189], [8.563, 6.175, 14.131], [0.813, 2.128, 5.458], [8.271, 7.334, 15.292], [2.126, 0.716, 7.35], [3.64, 0.085, 12.316], [2.82, 1.276, 14.282], [6.137, 9.443, 5.737], [8.806, 1.171, 11.516], [1.17, 7.152, 9.689], [3.763, 9.89, 10.841], [7.3, 1.791, 14.088], [3.347, 3.385, 15.568], [5.452, 5.758, 6.86], [7.395, 1.512, 10.866], [3.242, 7.932, 6.068], [4.287, 6.706, 6.253], [5.178, 9.254, 10.513], [4.372, 2.923, 6.262], [5.309, 5.519, 8.466], [7.248, 0.982, 15.441], [7.811, 6.7, 12.763], [5.022, 10.063, 19.882], [10.204, 3.468, 19.61], [3.174, 3.652, 21.681], [4.925, 5.066, 22.167], [6.819, 3.493, 19.611], [10.149, 8.744, 19.501], [4.924, 10.313, 22.18], [6.679, 6.178, 21.887], [6.631, 8.561, 19.615], [10.173, 3.648, 21.685], [1.424, 5.063, 22.167], [2.998, 3.586, 19.562], [1.314, 4.843, 20.008], [3.174, 0.926, 21.884], [8.426, 6.079, 18.365], [4.923, 8.939, 23.652], [1.387, 6.207, 17.94], [8.42, 3.691, 23.64], [3.239, 7.388, 15.433], [8.482, 2.377, 19.945], [10.175, 2.397, 23.269], [3.174, 8.9, 21.697], [4.921, 3.694, 23.638], [1.425, 10.312, 22.18], [1.299, 10.072, 19.978], [5.01, 8.344, 15.452], [9.85, 7.427, 17.752], [1.07, 4.942, 13.062], [2.859, 4.799, 17.984], [8.426, 5.064, 22.17], [1.424, 6.498, 23.698], [8.472, 9.981, 20.035], [4.925, 1.255, 23.697], [6.672, 3.654, 21.683], [6.672, 8.901, 21.697], [1.294, 7.478, 19.438], [8.522, 4.874, 20.028], [1.425, 1.254, 23.699], [1.427, 3.692, 23.638], [1.351, 1.704, 16.4], [3.175, 7.645, 23.276], [3.498, 2.002, 18.436], [8.43, 6.498, 23.701], [10.174, 0.921, 21.889], [6.676, 0.926, 21.887], [10.334, 9.96, 17.787], [4.892, 3.936, 13.519], [6.707, 9.724, 17.916], [2.787, 5.598, 14.244], [10.176, 6.176, 21.883], [10.173, 8.897, 21.696], [4.924, 6.499, 23.696], [4.913, 0.587, 17.966], [8.423, 10.311, 22.182], [6.675, 2.402, 23.268], [3.086, 10.098, 17.818], [1.516, 0.89, 18.328], [10.125, 4.799, 17.798], [6.976, 4.652, 17.983], [3.175, 2.402, 23.266], [3.278, 7.273, 17.497], [3.173, 6.178, 21.882], [6.283, 1.854, 18.689], [10.156, 2.113, 18.102], [6.75, 8.589, 16.147], [8.425, 1.252, 23.702], [10.176, 7.644, 23.276], [1.425, 8.939, 23.652], [6.676, 7.647, 23.278], [4.915, 4.425, 19.887], [8.42, 8.938, 23.654], [8.391, 7.473, 19.818], [9.798, 3.19, 16.201], [3.932, 2.53, 11.78], [6.851, 7.233, 17.669], [5.767, 0.648, 16.062], [9.923, 4.047, 11.865], [2.496, 9.034, 14.398], [1.006, 0.128, 12.838], [4.738, 5.669, 15.707], [6.931, 3.477, 13.049], [5.073, 7.343, 19.622], [10.833, 1.828, 11.698], [8.138, 1.861, 16.483], [4.972, 5.819, 17.962], [0.859, 3.377, 14.636], [1.273, 7.113, 16.09], [10.187, 8.55, 15.918], [8.356, 0.896, 18.436], [10.165, 6.136, 13.986], [8.075, 4.669, 14.508], [3.221, 8.605, 19.454]]}, "run_times": ["melt and quench of 2 cells with the learned potential PET-MAD, 64 runs (164 atoms): 2,551 to 5,134 s each on 4 vCPUs (AMD EPYC, Intel Xeon).", "r²SCAN relaxation, 128 runs (164 atoms): 140 to 786 s each on 16 vCPUs (AMD EPYC, Intel Xeon).", "HSE06 single point, 4 runs (164 atoms): 558 to 772 s each on 16 vCPUs (AMD EPYC)."]}